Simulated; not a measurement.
{"formula": "TiCoSi", "space_group": "P-62m", "property": "magnetic ordering temperature, exchange couplings and magnons", "method": {"name": "r²SCAN linear response, with a classical Monte Carlo", "program": "The DFT code and UppASD 6.0.2"}, "notes": ["The spins are turned slightly, with all the electrons free to relax, and the energy is mapped on E = −Σ J e·e over pairs of unit vectors, so a positive J favours parallel spins.", "The Curie–Weiss temperature is much rougher than an ordering temperature, and can have the wrong sign where couplings compete.", "A coupling's neighbours are the number of such pairs that an atom of its first site has, on average.", "The remaining notes are on the crystal's structure and ground state.", "A real form can lie above another if it is made at high pressure or temperature. DFT can also misrank two forms, as r²SCAN puts rutile above anatase, and hcp Co above bcc.", "r²SCAN puts the magnetic metals Cr, Fe and Co too low in energy beside many of their compounds, so one that has been made can seem unstable, most of all where that element is among its competing phases.", "r²SCAN can give a metal moments that are too large, or that the real one lacks, and can choose the wrong order."], "caution": "Some of these results are doubtful; see the notes after them.", "structure": {"cell": {"a": 6.059, "c": 3.635}, "sites": [["Ti", "3f", 0.4316, 0, 0], ["Co", "3g", 0.7545, 0, 0.5], ["Si", "1a", 0, 0, 0], ["Si", "2d", "1/3", "2/3", 0.5]], "relaxed_in": "r²SCAN", "starting_structure": "a calculated one from the Materials Project"}, "values": {"neel_temperature_K": 275, "mean_field_temperature_K": 411, "curie_weiss_temperature_K": 74, "model_keeps_the_order": true, "magnon_bandwidth_meV": 393, "fastest_magnon_speed_km_per_s": 81, "slowest_magnon_speed_km_per_s": 41, "mean_spins_with_what_they_induce_μB": {"Co": 0.75}, "chief_couplings": [{"pair": "Co–Co", "distance_Å": 2.58, "neighbours": 2, "spins": "parallel", "J_meV": 25.1}, {"pair": "Co–Co", "distance_Å": 3.64, "neighbours": 2, "spins": "opposed", "J_meV": -18.6}, {"pair": "Co–Co", "distance_Å": 4.04, "neighbours": 4, "spins": "parallel", "J_meV": -1.5}, {"pair": "Co–Co", "distance_Å": 4.46, "neighbours": 4, "spins": "opposed", "J_meV": 0.8}, {"pair": "Co–Co", "distance_Å": 5.43, "neighbours": 8, "spins": "opposed", "J_meV": -1.6}, {"pair": "Co–Co", "distance_Å": 6.06, "neighbours": 6, "spins": "parallel", "J_meV": 2.1}, {"pair": "Co–Co", "distance_Å": 7.27, "neighbours": 2, "spins": "parallel", "J_meV": 3.7}]}, "ground_state": {"method": "r²SCAN", "program": "dft", "energy_above_hull_meV_per_atom": 22, "magnetic_order": "antiferromagnetic"}, "notes_on_the_results": {"notes": ["In this calculation it is a metal.", "All of one atom's couplings add up to: Co +106 meV. In such a sum each counts as positive where it favours this order. The model fades them out between 12 and 24 Å, and each sum is of the faded ones, though the chief couplings are given whole. In the model, parallel spins lie 44 meV per spin above this order, with the structure held.", "In the model this order is stable against every small turn, so no spiral, canting or other order lies lower.", "Moments this small change their size as they turn, which the model leaves out, so the temperatures may be wrong by a factor of two or more.", "The magnons are from linear spin-wave theory without anisotropy. The higher magnons would be broadened by the electrons' spin flips. The model holds these small moments at a fixed size, so its magnons may be far off.", "The response is on a k-mesh of 448 points, with a smearing of 0.1 eV.", "A metal's distant couplings converge slowly. In our test on 142 metals of up to 16 atoms, by the force theorem, a k-mesh 1.5 times as fine, with the couplings faded out by 36 Å, changed the mean-field temperature by a median 1%. It changed those stiffnesses and magnon speeds that we would give as values by a median 3%, and one in ten by over 14%, and it reversed the order's stability against small turns in 9 of the metals.", "The remaining notes are on the crystal's structure and ground state.", "The crystal lies 22 meV per atom above another structure of this formula, one from the Materials Project in space group Pnma."]}, "run_times": {"this_property": ["r²SCAN single point (18 atoms, 100 k-points, spin-polarised, light settings): 25 s on 4 vCPUs (AMD EPYC).", "r²SCAN single point with exchange couplings (18 atoms, 448 k-points, spin-polarised): 14 min on 16 vCPUs (Intel Xeon).", "UppASD, classical Heisenberg Monte Carlo temperature scan with the model's ground state and spin waves (6 spins and 4,488 couplings per cell, supercells of some thousands of spins): 4.3 min on 4 vCPUs (AMD EPYC).", "Together these used 4.1 vCPU-hours."]}}